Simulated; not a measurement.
{"formula": "Ag2TiGeO5", "space_group": "Cmc2_1", "property": "a calculation that gave no result", "of": {"calculation": "a switching path"}, "method": {"name": "a switching path, for the crystal as relaxed in r²SCAN", "program": "The DFT code for the ground state"}, "notes": ["The remaining notes are on the crystal's structure and ground state.", "r²SCAN puts Cu's and Ag's filled d levels too high, so such a compound's gap is typically 0.8 to 1.5 eV too narrow, and can close."], "structure": {"cell": {"a": 3.026, "b": 11.928, "c": 12.451}, "sites": [["Ag", "4a", 0, 0.1108, 0], ["Ag", "4a", 0, 0.174, 0.431], ["Ti", "4a", 0, 0.2313, 0.6923], ["Ge", "4a", 0, 0.4795, 0.2738], ["O", "4a", 0, 0.0478, 0.6963], ["O", "4a", 0, 0.2707, 0.094], ["O", "4a", 0, 0.3169, 0.2937], ["O", "4a", 0, 0.3722, 0.7326], ["O", "4a", 0, 0.4895, 0.9117]], "relaxed_in": "r²SCAN", "starting_structure": "a calculated one from the Alexandria database"}, "ground_state": {"method": "r²SCAN", "program": "dft", "energy_above_hull_meV_per_atom": 78, "magnetic_order": "none"}, "notes_on_the_results": {"notes": ["The polarisation would be the change from a reference, a non-polar structure halfway to the reversed crystal, and each near one that DFT was given couldn't be relaxed, or changed too far as it relaxed. The search went on to far references, which take a large shear, or a shift of over 1.2 Å for some atom or 0.56 Å as a root mean square. A far one, in space group Cccm, lies 348 meV per atom above the crystal. It gives no polarisation, since it has no gap, or one under 0.15 eV, in r²SCAN (whose gaps are usually too narrow). Of four far references that were found, DFT was given only the one that a learned potential, PET-OMat, chose after relaxing each itself. No value here is the potential's."]}, "run_times": {"this_calculation": ["r²SCAN relaxation (18 atoms, 48 k-points, 14 steps): 39 s on 4 vCPUs (AMD EPYC).", "r²SCAN relaxation, 4 runs (18 atoms): from 10 s (180 k-points, 2 steps) to 22 s (432 k-points, 2 steps) on 16 vCPUs (AMD EPYC), summing to 58 s.", "r²SCAN single point (18 atoms, 540 k-points): 10 s on 16 vCPUs (AMD EPYC).", "The learned potential PET-OMat, screening of polarisation-switching paths (18 atoms, 4 paths): 20 s on 4 vCPUs (Intel Xeon).", "Together these used 22 vCPU-minutes."]}}